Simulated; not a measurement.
{"formula": "Y3Sc2Ge3", "space_group": "P6_3/mcm", "property": "electric field gradients and quadrupole couplings", "method": {"name": "r²SCAN", "program": "dft", "known_error": "In our tests on 74 crystals, none a known magnet or with a U, 83 quadrupole couplings lay typically 10% from the measured ones, but small ones can be far off, and in four salts with nearly degenerate d orbitals Fe's Mössbauer splittings were mostly 1.6 to 3 times too large."}, "notes": ["The gradients are for atoms at rest. Vzz is the tensor's principal value of largest size. A coupling is the size of eQVzz/h, for the isotope's tabulated quadrupole moment Q (Stone, IAEA, INDC(NDS)-0833, 2021).", "The gradients are those of the magnetic state, whose order, uneven filling of the orbitals or slight distortion can give a site a gradient or an asymmetry that the structure's symmetry forbids. Where it makes a site's atoms differ, the largest is given. An NQR line leaves out the hyperfine field of that order, which would split it."], "caution": "Some of these results are doubtful; see the notes after them.", "values": {"sites": {"Y": {"Vzz_1e21_V_per_m2": -3.98, "asymmetry": 0.7}, "Sc": {"Vzz_1e21_V_per_m2": -0.53, "asymmetry": 0.0, "Vzz_axis": "along c (towards a neighbouring Sc)", "isotope": "45Sc", "quadrupole_coupling_size_MHz": 2.81, "highest_NQR_line_MHz": 0.602}, "Ge": {"Vzz_1e21_V_per_m2": 7.18, "asymmetry": 0.75, "isotope": "73Ge", "quadrupole_coupling_size_MHz": 34.0, "highest_NQR_line_MHz": 5.4}}}, "structure": {"cell": {"a": 8.33, "c": 6.119}, "sites": [["Y", "6g", 0.2465, 0, 0.25], ["Sc", "4d", "1/3", "2/3", 0], ["Ge", "6g", 0.603, 0, 0.25]], "relaxed_in": "r²SCAN", "starting_structure": "a calculated one, made by putting other elements into a structure from the Materials Project or the Crystallography Open Database and relaxing it with the learned potential PET-OMat"}, "ground_state": {"method": "r²SCAN", "program": "dft", "energy_above_hull_meV_per_atom": 2, "magnetic_order": "ferromagnetic", "kind_of_order_is_decided_in_this_method": false}, "notes_on_the_results": {"notes": ["At Y and Ge, a coarser mesh of k-points may change the gradient by up to a quarter, or by 0.04 × 10²¹ V/m² where it is small.", "The remaining notes are on the crystal's structure and ground state.", "The magnetic order is undecided, since the lowest states are too close to rank with confidence. DFT often gives a metal weak moments that the real one lacks, so this one's may not be real."]}, "run_times": {"this_property": ["r²SCAN single point with electric field gradients, 2 runs (16 atoms, spin-polarised): 36 s (288 k-points) and 54 s (704 k-points) on 16 vCPUs (AMD EPYC)."]}}